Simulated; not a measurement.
{"formula": "C5H3ClCuNS", "space_group": "P2_1/c", "property": "electric field gradients and quadrupole couplings", "method": {"name": "r²SCAN+rVV10", "program": "dft", "known_error": "In our tests on 74 crystals, 83 quadrupole couplings of various elements lay typically 10% from the measured ones, and within 25% four times in five, though small ones can be far off."}, "notes": ["The gradients are for atoms at rest. Vzz is the tensor's principal value of largest size. A coupling is the size of eQVzz/h, for the isotope's tabulated quadrupole moment Q (Stone, IAEA, INDC(NDS)-0833, 2021). A site's number counts its element's sites in the structure's order.", "Our tests had no ²H, and no ¹⁴N in a molecule. Where water or a CH₃, NH₃ or NH₄ group turns, a measured coupling is an average, and can be far smaller.", "The remaining notes are on the crystal's structure and ground state.", "r²SCAN+rVV10 puts Cu's and Ag's filled d levels too high, so such a compound's gap is typically 0.6 to 1.1 eV too narrow, and can close."], "caution": "Some of these results are doubtful; see the notes after them.", "structure": {"cell": {"a": 13.53, "b": 5.855, "c": 7.227, "beta": 98.77}, "sites": [["Cu", "4e", 0.0241, 0.1957, 0.0789], ["C", "4e", 0.167, 0.6451, 0.7302], ["C", "4e", 0.2385, 0.2098, 0.1889], ["C", "4e", 0.2567, 0.7192, 0.8364], ["C", "4e", 0.3296, 0.1399, 0.2854], ["C", "4e", 0.3392, 0.5777, 0.8643], ["N", "4e", 0.158, 0.0722, 0.1641], ["H", "4e", 0.2277, 0.1199, 0.6308], ["H", "4e", 0.261, 0.6102, 0.3945], ["H", "4e", 0.4092, 0.634, 0.9442], ["S", "4e", 0.0658, 0.6677, 0.1784], ["Cl", "4e", 0.4297, 0.1718, 0.8126]], "relaxed_in": "r²SCAN+rVV10", "starting_structure": "a measured one from the Crystallography Open Database"}, "values": {"sites": {"Cu": {"Vzz_1e21_V_per_m2": 8.5, "asymmetry": 0.61, "Vzz_axis": "at 88° to its shortest bond (to N)", "isotope": "63Cu", "quadrupole_coupling_size_MHz": 45.2, "highest_NQR_line_MHz": 24.0}, "C1": {"Vzz_1e21_V_per_m2": -1.91, "asymmetry": 0.9}, "C2": {"Vzz_1e21_V_per_m2": 2.36, "asymmetry": 1.0}, "C3": {"Vzz_1e21_V_per_m2": 2.57, "asymmetry": 0.16}, "C4": {"Vzz_1e21_V_per_m2": -3.2, "asymmetry": 0.98}, "C5": {"Vzz_1e21_V_per_m2": 3.14, "asymmetry": 0.23}, "N": {"Vzz_1e21_V_per_m2": -6.04, "asymmetry": 0.15, "isotope": "14N", "quadrupole_coupling_size_MHz": 2.98, "highest_NQR_line_MHz": 2.35}, "H1": {"Vzz_1e21_V_per_m2": 2.78, "asymmetry": 0.08, "isotope": "2H", "quadrupole_coupling_size_MHz": 0.192, "highest_NQR_line_MHz": 0.148}, "H2": {"Vzz_1e21_V_per_m2": 2.89, "asymmetry": 0.05, "isotope": "2H", "quadrupole_coupling_size_MHz": 0.199, "highest_NQR_line_MHz": 0.152}, "H3": {"Vzz_1e21_V_per_m2": 2.83, "asymmetry": 0.06, "isotope": "2H", "quadrupole_coupling_size_MHz": 0.196, "highest_NQR_line_MHz": 0.15}, "S": {"Vzz_1e21_V_per_m2": 18.4, "asymmetry": 0.43, "isotope": "33S", "quadrupole_coupling_size_MHz": 30.9, "highest_NQR_line_MHz": 15.9}, "Cl": {"Vzz_1e21_V_per_m2": 35.4, "asymmetry": 0.09, "isotope": "35Cl", "quadrupole_coupling_size_MHz": 70.0, "highest_NQR_line_MHz": 35.0}}}, "ground_state": {"method": "r²SCAN+rVV10", "program": "dft", "energy_above_hull_meV_per_atom": 314, "magnetic_order": "none"}, "notes_on_the_results": {"notes": ["By Löwdin's projections, Cu's d orbitals hold 9.76 electrons, and dxy + dx²−y² − (dxz + dyz)/2 − dz² is −0.07, with z along the axis of Vzz. These counts move charge from anions to cations, so they compare only between sites with like neighbours, and to about 0.03 electron. A positive imbalance makes Vzz more positive, but uneven p orbitals, which aren't counted, often outweigh it.", "Where the asymmetry is near 1, Vzz's sign and axis say little.", "The remaining notes are on the crystal's structure and ground state.", "Its volume ends 6% smaller than in the measured structure from which it began. The calculation leaves out thermal and zero-point expansion."]}, "run_times": {"this_property": ["r²SCAN+rVV10 single point with electric field gradients (48 atoms, 80 k-points): 21 s on 16 vCPUs (AMD EPYC).", "r²SCAN+rVV10 single point (48 atoms, 80 k-points): 32 s on 16 vCPUs (AMD EPYC).", "Together these used 14 vCPU-minutes."]}}